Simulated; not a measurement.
{"formula": "VAl3", "space_group": "I4/mmm", "property": "relaxed structure and ground state", "method": {"name": "r²SCAN", "program": "dft", "in_general": "The crystal is relaxed with density functional theory in a plane-wave PAW code, using r²SCAN, a meta-GGA functional, with spin. DFT starts from a learned potential's guess (PET-MAD or PET-OMat) where that lies near the starting structure, and from the starting structure too where the guess goes far. A few collinear magnetic orders are tried wherever a moment survives, and the relaxation keeps the starting symmetry unless such an order lowers it. All this is at 0 K, for perfectly ordered crystals, without zero-point energy, spin–orbit coupling, a Hubbard U or long-range dispersion forces."}, "values": {"volume_Å3_per_atom": 14.44, "density_g_per_cm3": 3.79, "formation_energy_eV_per_atom": -0.336, "cohesive_energy_eV_per_atom": 4.2, "band_gap_eV": 0.0, "magnetic_order": "none"}, "structure": {"cell": {"a": 3.744, "c": 8.24}, "sites": [["V", "2a", 0, 0, 0], ["Al", "2b", 0, 0, 0.5], ["Al", "4d", 0, 0.5, 0.25]], "relaxed_in": "r²SCAN", "starting_structure": "a calculated one from the Materials Project", "before_relaxation": {"space_group": "I4/mmm", "cell": {"a": 3.741, "c": 8.238}, "sites": [["V", "2a", 0, 0, 0], ["Al", "2b", 0, 0, 0.5], ["Al", "4d", 0, 0.5, 0.25]]}}, "notes_on_the_results": {"notes": ["Relaxed VAl₃: space group I4/mmm, 4 atoms in the primitive cell, 14.44 Å³ per atom, 3.79 g/cm³", "Neighbours: V has 12 Al (4 at 2.65 and 8 at 2.78 Å) [cuboctahedron]. Al1 has 4 V at 2.65 Å and 8 Al at 2.78 Å [cuboctahedron]. Al2 has 8 Al (4 at 2.65 and 4 at 2.78 Å) and 4 V at 2.78 Å [cuboctahedron]. The shortest V–V distance is 3.74 Å.", "Formation energy: −0.336 eV per atom, from bcc V (space group Im-3m) and fcc Al (space group Fm-3m).", "Cohesive energy: 4.20 eV per atom, from free atoms. The elements' own are V 4.67, Al 3.59. The calculated values leave out spin–orbit coupling, which lowers the cohesive energy of this crystal by 0.01 eV per atom, to 4.19. That estimate has only the changes in the elements' own cohesive energies.", "Magnetism: no moments. No lower state came from starting with parallel or opposed spins.", "Band gap (r²SCAN): none, as the valence and conduction bands overlap, by at least 0.13 eV. The density of states at the Fermi level, averaged over about 0.1 eV, is 0.17 per eV per atom."]}, "run_times": {"this_calculation": ["r²SCAN single point, 8 runs: from 3 s (4 atoms, 600 k-points, light settings) to 9 s (8 atoms, 300 k-points, spin-polarised, light settings) on 4 vCPUs, summing to 45 s.", "r²SCAN relaxation (4 atoms, 600 k-points, 5 steps): 4 s on 4 vCPUs (Intel Xeon 6975P-C).", "r²SCAN relaxation (4 atoms, 3,888 k-points, 5 steps): 7 s on 16 vCPUs (Intel Xeon 6975P-C).", "r²SCAN single point with band energies, 4 runs (4 atoms, 864 k-points): from 3 s (bands at 17 k-points) to 12 s (bands at 1,223 k-points) on 4 vCPUs, summing to 32 s.", "Together these used 7.3 vCPU-minutes."]}}